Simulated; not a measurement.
{"property": "adsorption energy", "adsorbate": "SiH3(NiPr2)", "adsorbate_name": "(diisopropylamino)silane", "adsorbate_formula": "C6H17NSi", "surface": "bare C54-TiSi₂(001)", "series": ["Adsorption of the monoaminosilanes on bare C54-TiSi₂(001), changing the amino group", "Adsorption of SiH3(NiPr2) on bare silicides and aluminides, changing the compound"], "definition": "The energy of the slab with one adsorbate, less those of the relaxed clean slab and the free adsorbate, so that a negative one means binding. It has no zero-point, thermal or spin–orbit term.", "method": "Plane-wave PAW DFT, with a dipole correction and Gaussian smearing of 0.2 eV, extrapolated to none. r²SCAN+rVV10 relaxed the slabs at a cutoff of 570 eV with a shifted 2×2 mesh, and their energies are single points with a Γ-centred 3×3 mesh. rev-vdW-DF2, vdW-DF2 and optB88-vdW each relaxed the lowest structure and its references again, with no search of its own (so a looser form may be lower in it) and with the slab scaled to its own lattice, at 510 eV (570 for vdW-DF2 and optB88-vdW). The free adsorbate is in a box, at Γ with 0.01 eV of smearing, relaxed from a conformer that the learned potential OrbMol chose. The DFT code's cutoffs are the middle of a smooth edge, and its single points have its search for lower electronic states. The slab's runs have no spin.", "slab": "The slab was cut from the bulk crystal, with 4 atomic layers. The lowest 2 are held at the bulk's places. Its cell has 32 Ti and 64 Si, and one adsorbate on one side, which is 0.64 per nm².", "search": "The learned potential PET-MAD with D3 and another learned potential proposed poses from 240 starts and 48 further moves. DFT took a few steps in 10 trials, and went on to relax 4. The search was for the whole molecule, and didn't look for its reactions, whose products may lie much lower. Starts were put in contact, so a barrier may lie between the gas and a structure here.", "known_errors": "This sort of face wasn't checked against measurements. On others r²SCAN+rVV10 mostly bound small adsorbates too strongly, with mean errors of 23% for atoms, radicals and CO on bare metals, 31% for other molecules there and 41% on bare conducting compounds. Against the RPA on its own structures, on Cu, Ru, Mo and TiN, r²SCAN+rVV10 bound molecules more strongly by 0.42 eV on average (44%, in 38 cases), and atoms and radicals by 0.45 eV (12%, in 17). rev-vdW-DF2 did so by 21% and 13%. In 70 random cases, two searches that were at least as thorough as this one differed by over 0.05 eV in five (by up to 1.2 eV, or about 50%), and in a sixth only one of them found a minimum with the molecule whole. So a lower structure is missed in a few per cent or more. In 25 cases, 1.3 to 2 times the area moved the energy by 0.02 eV on average (1%), and 0.19 at most. On ten metallic faces two more held layers moved CO's and O's energies by 0.06 eV on average (2%), and by 0.13 at most.", "notes": ["This four-layer slab takes a slight (2×1) distortion, which is calculated and not a measured one.", "The energies here count from a higher, metastable form."], "adsorption_energy_eV": {"r²SCAN+rVV10": -1.54, "rev-vdW-DF2": -1.45, "vdW-DF2": null, "optB88-vdW": -1.58}, "why_null": {"vdW-DF2": "The slab doesn't keep its form in that functional, where atoms of the clean one moved by up to 1.0 Å."}, "agreement": "The 3 functionals agree on the sign. They span 0.13 eV, or 8% of r²SCAN+rVV10's value.", "in_r²SCAN+rVV10": {"geometry": {"about": "A bond here is a distance within 0.4 Å of the sum of two covalent radii, or 0.3 Å with H.", "binding": "Its Si is bonded to 1 Ti of the surface; 3 of its H are each bonded to 1 Ti of the surface; 1 of its C is bonded to 1 Ti of the surface. Within the slab 2 Si–Si and 2 Si–Ti bonds opened and 1 Si–Ti and 1 Si–Si bonds formed.", "bonds_to_the_surface": {"adsorbate Si (which had bonds to 3 H and 1 N) to surface Ti": {"ang": [2.62], "bond_index_ICOBI": [0.36]}, "adsorbate H (which had bonds to 1 Si) to surface Ti": {"ang": [1.84, 1.92], "bond_index_ICOBI": [0.34, 0.26]}, "adsorbate H (which had bonds to 1 C) to surface Ti": {"ang": [2.2], "bond_index_ICOBI": [0.04]}, "adsorbate C (which had bonds to 1 C and 3 H) to surface Ti": {"ang": [2.67], "bond_index_ICOBI": [0.1]}}, "height_of_its_lowest_Si_over_the_outermost_Si_and_Ti_ang": 2.1, "its_most_changed_bonds_free_and_adsorbed_ang": {"Si–H": [[1.484, 1.697], [1.485, 1.69], [1.495, 1.496]], "Si–N": [[1.715, 1.744]], "C–H": [[1.092, 1.108], [1.09, 1.104], [1.094, 1.091], [1.092, 1.094]]}, "largest_move_in_the_slab_but_for_H_ang": {"Si": 1.23}, "shortest_distance_to_its_periodic_images_ang": 6.96}, "parts_of_the_energy_eV": {"straining_the_slab": 0.35, "straining_the_adsorbate": 1.91, "joining_the_two_in_those_shapes": -3.8}, "rVV10's_term_within_the_whole_eV": -0.57, "bader_charges_e": {"net_on_the_adsorbate's_atoms": -0.62, "at_its_closest_bonds_before_and_after": {"adsorbate Si (which had bonds to 3 H and 1 N)": [2.9, 2.17], "adsorbate H (which had bonds to 1 Si)": [-0.7, -0.64], "adsorbate H (which had bonds to 1 C)": [-0.02, -0.04], "adsorbate C (which had bonds to 1 C and 3 H)": [0.04, -0.07]}}, "dipole_of_the_free_adsorbate_debye": 1.41, "work_function_clean_and_covered_eV": [3.84, 3.74], "d_band_centre_of_the_clean_site_from_the_fermi_level_eV": {"Ti": 0.96}, "other_relaxed_structures": [{"binding": "Its Si is bonded to 1 Ti of the surface; 3 of its H are each bonded to 1 Ti of the surface.", "closest_bonds": ["adsorbate Si (which had bonds to 3 H and 1 N) to surface Ti, 2.65 Å", "adsorbate H (which had bonds to 1 Si) to surface Ti, 1.86 Å"], "energy_from_the_same_zero_eV": -1.49}, {"binding": "2 of its H are each bonded to 1 Ti of the surface; its Si is bonded to 1 Si and 2 Ti of the surface.", "closest_bonds": ["adsorbate H (which had bonds to 1 Si) to surface Ti, 1.87 Å", "adsorbate H (which had bonds to 1 Si) to surface Ti, 1.90 Å"], "energy_from_the_same_zero_eV": -1.37}, {"binding": "Its Si is bonded to 1 Si and 1 Ti of the surface; 1 of its H is bonded to 1 Ti of the surface; 1 of its H is bonded to 1 Si of the surface.", "closest_bonds": ["adsorbate Si (which had bonds to 3 H and 1 N) to surface Ti, 2.53 Å", "adsorbate H (which had bonds to 1 Si) to surface Ti, 1.91 Å"], "energy_from_the_same_zero_eV": -1.33}], "structure": {"about": "In Å, from the slab's nearest atom, with z along the outward normal.", "cell_ang": [[12.547, 0.0, 0.0], [-1.763, 12.492, 0.0], [0.0, 0.0, 27.0]], "adsorbate": ["Si -1.61 -0.72 1.93", "H -2.25 0.35 2.76", "H -3.13 -1.32 1.47", "H -0.06 -0.06 1.83", "C -0.52 -4.29 2.49", "C -0.04 -2.85 2.79", "C 1.03 -2.85 3.87", "N -1.16 -1.96 3.07", "C -1.92 -2.24 4.30", "C -1.68 -1.18 5.37", "C -3.42 -2.43 4.04", "H -1.45 -4.25 1.89", "H 0.29 -4.87 2.01", "H -0.79 -4.85 3.39", "H 0.43 -2.48 1.88", "H 0.65 -3.21 4.83", "H 1.42 -1.84 4.01", "H 1.86 -3.50 3.58", "H -1.54 -3.20 4.68", "H -2.06 -0.22 5.04", "H -0.61 -1.08 5.58", "H -2.18 -1.45 6.30", "H -3.60 -3.18 3.27", "H -3.91 -2.75 4.96", "H -3.88 -1.50 3.72"], "nearest_atoms_of_the_slab": ["Ti 0.00 0.00 0.00", "Ti -4.13 -1.57 -0.15", "Ti -0.77 -4.79 -0.12", "Si -1.44 -2.21 -0.30", "Si -2.51 0.65 -0.23", "Si -3.41 -4.14 -0.23", "Si 2.05 -5.34 -0.24", "Si 1.95 -1.67 -0.53", "Si 2.74 0.28 0.55", "Si -5.05 0.84 -0.21", "Si 0.16 -7.40 -0.18", "Si -2.47 -6.80 -0.18", "Si -0.83 2.72 -0.11", "Si 1.69 2.21 -0.18", "Si 3.44 -1.89 -2.38", "Ti 3.94 -3.21 -0.20"]}}, "as_the_other_functionals_relaxed_it": {"rev-vdW-DF2": {"lattice_longer_by_percent": 0.6, "bond_from_its_Si_to_Ti_ang": 2.62}, "optB88-vdW": {"lattice_longer_by_percent": 1.0, "binding": "Its Si is bonded to 1 Ti of the surface; 2 of its H are each bonded to 1 Ti of the surface; 1 of its C is bonded to 1 Ti of the surface. Within the slab 2 Si–Si and 2 Si–Ti bonds opened and 1 Si–Ti and 1 Si–Si bonds formed.", "bond_from_its_Si_to_Ti_ang": 2.63}}, "orbital_levels_from_the_vacuum_eV": {"about": "An empty level within 1.2 eV of the vacuum is left out.", "r²SCAN+rVV10": {"free_adsorbate": {"highest_filled": -5.15}}}, "runs_below": "They are those on the slab with its adsorbate, and any that ran out of memory. The references' had like inputs, and are left out with their warnings. The first steps were stopped after six on purpose, which the DFT code can call a failure.", "run_times": ["relaxations with a learned potential, and not DFT (121 atoms): 46 s on one shared H100.", "search for poses with the learned potential PET-MAD-S 1.6.0 and D3 (121 atoms): 1,134 s on 16 vCPUs (Intel Xeon).", "r²SCAN+rVV10 first steps from several poses in the DFT code, 3 runs (121 atoms): 469 to 1,873 s each on 8 vCPUs (AMD EPYC, Intel Xeon).", "r²SCAN+rVV10 relaxation, 4 runs (121 atoms): 314 to 632 s each on 8 vCPUs (AMD EPYC).", "r²SCAN+rVV10 single point, 4 runs (121 atoms): 195 to 553 s each on 16 vCPUs (AMD EPYC, Intel Xeon).", "rev-vdW-DF2 relaxation (121 atoms): 527 s on 8 vCPUs (AMD EPYC).", "rev-vdW-DF2 single point (121 atoms): 65 s on 16 vCPUs (AMD EPYC).", "vdW-DF2 relaxation (121 atoms): 1,857 s on 8 vCPUs (Intel Xeon).", "vdW-DF2 single point (121 atoms): 163 s on 16 vCPUs (Intel Xeon).", "optB88-vdW relaxation (121 atoms): 511 s on 8 vCPUs (Intel Xeon).", "optB88-vdW single point (121 atoms): 236 s on 16 vCPUs (Intel Xeon)."]}